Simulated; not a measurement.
{"formula": "Ba2TiS4", "space_group": "P2_1/m", "property": "point defect", "of": {"defect": "Cr on Ti's site"}, "method": {"name": "r²SCAN+rVV10 supercell at one k-point, searched from several starting structures in PBEsol, corrected for its size, and set against HSE06's band edges", "program": "VASP 6.6.1, with our DFT code for the band edges and the permittivity, and pydefect 0.10.1 for the correction", "known_error": "Twenty-nine levels of Ti to Cu, nearly all in tetrahedral semiconductors, were 0.2 eV from measured ones on average, but both in gaps of over 3.5 eV were 0.8 too high; formation energies were 0.5 eV off for Schottky and Frenkel pairs, nearly all in halides, and a like calculation of neutral oxygen vacancies was 0.8 eV off."}, "notes": ["Charges from +2 to −2 were calculated, in a supercell of 56 atoms whose images lie 11.5 Å apart. There, at one mean-value k-point, away from Γ, VASP relaxed 26 defect structures with PBEsol, and then, with r²SCAN+rVV10, the best at each charge that the defect held. A relaxation stops, often at its first step in the second functional, once it is predicted to gain under 4 meV more in the first or 8 meV in the second, and that gain is counted. One that runs out of steps may have up to 50 meV left. The size correction (after Kumagai and Oba) uses a static permittivity of 9.8 to 15.8 by axis.", "The remaining notes are on the crystal's structure and ground state.", "The gap in r²SCAN+rVV10 is typically 20 to 30% too narrow, by our tests."], "caution": "Some of these results are doubtful; see the notes after them.", "structure": {"cell": {"a": 6.809, "b": 6.763, "c": 8.972, "beta": 109.54}, "sites": [["Ba", "2e", 0.2054, 0.25, 0.0388], ["Ba", "2e", 0.299, 0.25, 0.5794], ["Ti", "2e", 0.791, 0.25, 0.2116], ["S", "2e", 0.5777, 0.25, 0.3582], ["S", "2e", 0.63, 0.25, 0.9462], ["S", "4f", -0.0097, 0.0059, 0.7241]], "relaxed_in": "r²SCAN+rVV10", "starting_structure": "a calculated one from the Alexandria database"}, "values": {"host_band_gap_eV": 3.3, "stable_charges": [2, 1, 0, -1, -2], "transition_levels": [{"charges": "+2/+1", "above_valence_band_eV": 0.3, "below_conduction_band_eV": 3.0}, {"charges": "+1/0", "above_valence_band_eV": 0.85, "below_conduction_band_eV": 2.45}, {"charges": "0/-1", "above_valence_band_eV": 2.32, "below_conduction_band_eV": 0.98}, {"charges": "-1/-2", "above_valence_band_eV": 3.12, "below_conduction_band_eV": 0.18}], "formation_energy_with_fermi_level_at_valence_band_top_eV": {"+2": -0.83, "+1": -0.52, "0": 0.33, "-1": 2.65, "-2": 5.77}, "formation_energy_with_fermi_level_in_mid_gap_eV": 0.33, "growth_for_these_energies": {"favours_the_defect": "most", "chemical_potentials_from_elements_at_0_K_eV": {"Cr": -2.49, "Ti": -4.64}, "in_equilibrium_with": ["solid Ba₃TiS₅ from the Materials Project", "solid BaS₃ from the Materials Project", "solid BaCr₂S₄ (structure by analogy)"]}, "unpaired_electrons": {"+2": 0, "+1": 1, "0": 2, "-1": 3, "-2": 4}, "capture_of_a_carrier": {"charge_before": -1, "captures": "hole", "zero_phonon_line_eV": 2.32, "relaxation_energy_eV": 0.58, "mean_phonon_energy_meV": 34, "huang_rhys_factor": 17.0, "classical_barrier_to_nonradiative_capture_eV": 1.32, "emission_peak_if_radiative_eV": 1.74, "emission_width_at_300_K_eV": 0.43}}, "ground_state": {"method": "r²SCAN+rVV10", "program": "our DFT code", "energy_above_hull_meV_per_atom": 0, "magnetic_order": "none"}, "notes_on_the_results": {"notes": ["Aligned by the mean electrostatic potential, HSE06's valence-band top lies 0.35 eV below r²SCAN+rVV10's, and its conduction-band bottom 0.33 eV above r²SCAN+rVV10's, whose gap is 2.62 eV with the supercell's settings. Unless it is said below, a deep level stays put while those edges move, so its depth changes by that edge's shift.", "At a charge of +2, it has 4 S at 2.08 Å, where Ti had 4 S at 2.23 to 2.26 Å. At a charge of +1, with one unpaired electron and 86% of the atoms' spin on one Cr, it has 4 S at 2.11 to 2.14 Å, where Ti had 4 S at 2.23 to 2.26 Å. At a charge of 0, with two unpaired electrons and 92% of the atoms' spin on one Cr, it has 4 S at 2.16 to 2.19 Å, where Ti had 4 S at 2.23 to 2.26 Å. At a charge of −1, with three unpaired electrons and 94% of the atoms' spin on one Cr, it has 4 S at 2.23 to 2.28 Å, where Ti had 4 S at 2.23 to 2.26 Å. At a charge of −2, with four unpaired electrons and 90% of the atoms' spin on one Cr, it has 4 S at 2.29 to 2.38 Å, where Ti had 4 S at 2.23 to 2.26 Å.", "At a charge of −1 the defect can capture a hole from the valence-band top, which frees 2.32 eV. The atoms then move, by 3.0 amu^½ Å in mass-weighted distance, and give 0.58 eV to phonons, so the emission peaks at 1.74 eV. Of that relaxation, 0.20 eV is the correction for the cell's size, mostly for the ions' polarisation beyond it. The motion and its forces are only those within the cell. By the forces that set off that motion, the phonons' mean energy is 34 meV, and so the Huang–Rhys factor is 17. That makes the band 0.33 eV wide at half its height in the cold, and 0.43 eV at 300 K. The two states' parabolas cross 1.3 eV up, which is the classical barrier to capture without light. Any error in HSE06's gap passes into these energies. Stiff modes rule the phonons' mean energy, so the Huang–Rhys factor is a lower bound. This isn't the light of a transition within Cr's own d or f shells, which wasn't calculated. The hole is taken from its band's edge, though by this method it first traps itself in this crystal, by perhaps 0.19 eV, which would lower the zero-phonon line by as much. In our tests in GaN, this method's emission peaks were 0.15 to 0.9 eV too low.", "Where Cr has a partly filled d or f shell, its levels are less sure, since r²SCAN misplaces such a shell. That near the conduction-band bottom, and at so high a charge, (−1/−2) may not lie in the gap at all, given the error of the correction for the cell's size.", "With the Fermi level less than 0.52 eV above the valence-band top, or less than 0.65 eV below the conduction-band bottom, its energy is below zero, so it would form until it had pushed the Fermi level back.", "The level (+2/+1) lies inside r²SCAN's own valence band, and would leave the gap if it moved with that edge to HSE06's. The level (−1/−2) lies inside r²SCAN's own conduction band, and would leave the gap if it moved with that edge to HSE06's. By this method, the last hole at a charge of +2 is bound hardly more deeply, if at all, than one that traps itself in the perfect crystal, which gains perhaps 0.19 eV with its self-interaction avoided. So it may belong or pass to the host, and that charge may not be stable. By this method, the last electron at a charge of −2 is bound hardly more deeply, if at all, than one that traps itself in the perfect crystal, which gains 0.19 eV with its self-interaction avoided. So it may belong or pass to the host, and that charge may not be stable. Only the nearest neighbours are listed, so longer bonds may be left out. HSE06 often makes so wide a gap too narrow, by a few tenths of an eV or, in the widest, by over 2 eV, so levels may lie further from one edge or both than is given, and one just inside the true gap may be missed. The edges' error also passes into the formation energies of charged states, and of those with a shallow or localised carrier.", "Another form of this crystal is 3 meV per atom lower, so this one may be unstable to a distortion that this supercell can't hold."]}, "run_times": {"this_property": ["Our DFT code, r²SCAN single point, 2 runs (14 atoms): 12 s (24 k-points) and 25 s (96 k-points) on 4 vCPUs (AMD EPYC).", "Our DFT code, r²SCAN single point with band energies, 3 runs (14 atoms, 24 k-points): from 9 s (bands at 50 k-points) to 17 s (bands at 86 k-points) on 16 vCPUs (AMD EPYC), summing to 36 s.", "Our DFT code, r²SCAN single point with band energies (14 atoms, 24 k-points, bands at 10 k-points): 15 s on 4 vCPUs (AMD EPYC).", "Our DFT code, HSE06 single point with band energies (14 atoms, 24 k-points, bands at 3 k-points): 2.7 min on 16 vCPUs (AMD EPYC).", "Our DFT code, r²SCAN single point with band energies (14 atoms, 72 k-points, bands at 4 k-points): 21 s on 4 vCPUs (Intel Xeon).", "Our DFT code, r²SCAN DFPT Γ-point phonons, permittivity and Born charges with their ground state (14 atoms, 40 k-points, further k-points of its own for the field's response): 42 s on 16 vCPUs (AMD EPYC).", "pydefect, finite-size charge corrections, 24 runs: 2 to 4 s each on 4 vCPUs (Intel Xeon), summing to 57 s.", "Its runs, timed or not, include those on the perfect crystal, and any on an element, but not those behind its hull of competing phases."]}}